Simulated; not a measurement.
{"film": "amorphous Zr₂Al₂O₇", "guest": "Rh", "method": "Plane-wave PAW DFT in our DFT code, at Γ, in fixed periodic cells with one added atom of the guest. Many starts were proposed by a learned potential, and r²SCAN found every structure here, with a cutoff of 330 eV, coarse grids and a held total spin. Energies are single points at those structures, with a free spin and the program's search for lower electronic states, in r²SCAN, r²SCAN+rVV10 and PBEsol at 570 eV, and in HSE06 and DD-PBE0 at 510 eV. (The cutoffs are smooth, and the program's warnings quote their upper ends, 10% higher.) Another method may prefer another site, spin or path than r²SCAN's. DD-PBE0 is PBE0 with 1/ε∞ of exact exchange, here 0.26. A full shell with a wide gap was tested for a magnetic state only in r²SCAN. There is no spin–orbit coupling, and no thermal or zero-point term. A cell's highest filled and lowest empty Kohn–Sham levels are given where they lie at the guest, shifted for its images, which can put them outside the gap.", "cells": "The film is modelled by 6 periodic cells, with no surface, which were chosen from 8 for a low energy and a wide gap. First the learned potential PET-MAD-S 1.6 quenched them from the melt at a median rate of about 60 K/ps, with springs to keep hot anions from pairing. r²SCAN, in an earlier build of our DFT code, then aged each by keeping whichever of over 100 local disturbances lowered it, and r²SCAN+rVV10 relaxed it to zero stress. This record uses 2 of them.", "check_against_measurements": "We found no measured energy of solution or charge level to check these against. Ten ions' bonds in silica, two silicate glasses and As₂Se₃ were a mean of 3.7% from those in X-ray absorption, and mostly too long, which missed our mark of 3%. The measured ions have compensating charges nearby, which these lack, and six are in a glass of another composition.", "known_errors": "Cells scatter by a median 0.14 eV, and in 10 trials another seed's first search moved the stablest energy by a mean of 0.15 eV (each about 6% of a typical one), and at worst by 0.65 eV. In cells four times as large, 9 energies at charge +1 moved by a mean of 0.02 eV (about 1%), 16 at +2 by 0.10 eV (2%), and 10 at higher charges by 0.25 eV (5%), and at worst by 0.53 eV. About a tenth of charged sites have a potential that is centred away from the guest, and can be further off. VASP's r²SCAN, at the same structures, differed from 21 energies of solution by a mean of 0.04 eV (1.5%). A search twice as hard found a site over 0.1 eV lower for 16 of 81 charges, and ended that much higher for 3. Real films have rarer and deeper sites, and other defects, than a few small cells do, and their density may differ.", "film_alone": {"atoms_in_a_cell": {"Al": 20, "O": 70, "Zr": 20}, "density_g_per_cm3": 4.74, "r²SCAN_permittivity_at_Γ_as_a_median_of_three_cells": {"static": 15.85, "optical": 3.91}, "gap_at_Γ_eV": {"r²SCAN": 4.27, "r²SCAN+rVV10": 4.26, "PBEsol": 3.74, "HSE06": 5.4, "DD-PBE0": 6.26}}, "definitions": "An energy of solution is that of moving one atom from its own crystal (fcc Rh, relaxed in each semilocal method on a dense mesh), or from the vacuum, to the lowest site found in a cell. Any electrons go to or from the middle of that method's gap. A real contact sets another Fermi level, and each eV higher adds the charge × 1 eV, so a negative energy needn't mean that the metal dissolves. A charge is the whole cell's, and needn't be the guest's oxidation state. Its images are corrected by Kumagai and Oba's scheme. Charges from −1 to +3 were tried. A learned potential relaxed over 100 starts in a cell, in its voids and its bonds, and at each charge r²SCAN relaxed the lowest few and some others. In cell 1 r²SCAN also started from low sites found there for W, Co and Mo. In cell 2 r²SCAN also started from low sites found there for Sn, Mn and Ru. The guest replaces no atom, so a slow reaction with the film could end lower. A charge has values only if r²SCAN leaves no loose electron, hole or spin in the film in at least half of the cells, though the film's own bonds may take up or give a pair of electrons. A level under 0 or over the gap lies in a band. Two of the film's atoms count as bonded up to 0.33 Å over their covalent radii's sum, unless both are Si, Ge, B or P and they share two or more N, O or C neighbours. A bond is listed as broken or made only if their distance also changes by over 0.5 Å, and a metal's contacts with metals, Si or Ge aren't listed.", "stablest_charge_at_mid-gap": {"r²SCAN": "+1", "r²SCAN+rVV10": "+1", "PBEsol": "+1", "HSE06": "+1", "DD-PBE0": "+1"}, "its_mean_energy_of_solution_eV": {"from_its_crystal": {"r²SCAN": 2.05, "r²SCAN+rVV10": 1.94, "PBEsol": 1.96}, "from_the_free_atom": {"r²SCAN": -3.36, "r²SCAN+rVV10": -3.85, "PBEsol": -4.71, "HSE06": -2.96, "DD-PBE0": -2.96}}, "references'_moments_μB": {"the_free_atom": 3.0}, "mean_charge_levels_over_the_valence_edge_eV": {"r²SCAN": {"+3/+2": 1.69, "+2/+1": 1.73, "+1/−1": 2.91}, "r²SCAN+rVV10": {"+3/+2": 1.68, "+2/+1": 1.74, "+1/−1": 2.9}, "PBEsol": {"+3/+1": 1.41, "+1/−1": 2.64}, "HSE06": {"+3/+2": 2.42, "+2/+1": 2.44, "+1/−1": 3.78}, "DD-PBE0": {"+3/+2": 2.85, "+2/+1": 2.91, "+1/−1": 4.24}}, "methods_agree_on": {"the_stablest_charge": true, "the_sign_from_its_crystal": true, "the_sign_from_the_free_atom": true}, "by_charge": {"−1": {"mean_from_its_crystal_eV": {"r²SCAN": 3.59, "r²SCAN+rVV10": 3.48, "PBEsol": 3.5}, "mean_from_the_free_atom_eV": {"r²SCAN": -1.81, "r²SCAN+rVV10": -2.3, "PBEsol": -3.17, "HSE06": -0.8, "DD-PBE0": -0.74}, "r²SCAN_lowest_sites": {"cell 1": {"from_its_crystal_eV": 3.69, "charge_correction_in_that_eV": 0.14, "film's_bonds_changed": "none", "neighbours_Å": "O 2.05, O 2.10, O 2.43, Zr 2.47", "guest's_Bader_charge_e": -0.38, "cell's_moment_μB": 0, "highest_filled_level": {"over_the_film's_valence_edge_eV": 2.37, "share_on_the_guest": 0.6}, "atoms_within_3.6_Å_of_the_guest_xyz": "O 1.86 0.84 0.10; O -1.97 -0.74 0.03; O 0.71 -0.41 -2.29; Zr -1.12 -0.98 1.97; Al 0.94 2.44 0.10; Zr 2.35 -0.92 -0.97; Zr 2.01 0.28 2.12; Al -2.23 -0.85 -1.72; O 0.83 2.39 -1.74; Al 0.10 1.12 -2.87; O 0.72 -1.28 2.74; O 1.01 2.19 1.98; O -1.66 0.56 -2.61; O -0.78 3.03 0.53; O -2.32 0.74 2.10; O -1.21 -2.30 -2.14; O 2.91 -1.38 1.01"}, "cell 2": {"from_its_crystal_eV": 3.49, "charge_correction_in_that_eV": 0.12, "film's_bonds_changed": {"broken": {"Al–O": 2, "Zr–O": 1}, "made": {"Al–O": 1, "Zr–O": 1}}, "neighbours_Å": "O 2.04, O 2.11, Al 2.37, Zr 2.58, O 2.62", "guest's_Bader_charge_e": -0.43, "cell's_moment_μB": 0, "highest_filled_level": {"over_the_film's_valence_edge_eV": 2.08, "share_on_the_guest": 0.66}, "atoms_within_3.6_Å_of_the_guest_xyz": "O -1.71 0.29 1.06; O 1.99 -0.42 -0.57; Al 0.10 2.05 1.19; Zr -0.41 -0.78 2.42; O -0.14 -2.62 -0.04; O 0.25 -1.28 -2.36; O -1.51 1.09 -2.09; Zr -2.74 0.20 -0.70; O 1.91 -0.26 2.17; Al -0.88 -2.39 -1.58; Zr 2.37 1.63 -1.07; O -0.07 1.36 2.87; Al 3.02 -0.62 0.86; O 0.70 2.64 -1.67; O 1.74 2.61 0.90; Al 2.03 -1.16 -2.28; O -2.52 -1.73 -1.28"}}}, "0": {"mean_from_its_crystal_eV": {"r²SCAN": 2.97, "r²SCAN+rVV10": 2.86, "PBEsol": 3.13}, "mean_from_the_free_atom_eV": {"r²SCAN": -2.44, "r²SCAN+rVV10": -2.93, "PBEsol": -3.54, "HSE06": -1.67, "DD-PBE0": -1.65}, "r²SCAN_lowest_sites": {"cell 1": {"from_its_crystal_eV": 2.97, "film's_bonds_changed": {"broken": {"Al–O": 1, "Zr–O": 5}, "made": {"Al–O": 1, "Zr–O": 6}}, "neighbours_Å": "O 2.18, O 2.22, O 2.34, Zr 2.57, Zr 2.90", "guest's_Bader_charge_e": 0.16, "cell's_moment_μB": 1.0, "guest's_Hirshfeld_moment_μB": 0.88, "highest_filled_level": {"over_the_film's_valence_edge_eV": 1.42, "share_on_the_guest": 0.61}, "lowest_empty_level": {"over_the_film's_valence_edge_eV": 3.36, "share_on_the_guest": 0.66}, "atoms_within_3.6_Å_of_the_guest_xyz": "O 0.55 -1.50 -1.49; O -2.16 0.48 -0.09; O 1.40 -1.35 1.30; Zr -1.85 -0.73 1.63; Al 2.46 0.01 1.21; O 1.48 1.31 1.92; O -0.65 2.69 0.52; Al -0.46 -0.58 -2.76; O 2.82 0.14 -0.55; Zr -0.70 2.41 -1.46; Zr -0.87 -2.85 -0.55; O -1.91 -1.45 -1.91; O -0.89 -2.51 1.62; O -1.50 1.15 2.52; Al 2.32 -1.23 -2.00; O -1.42 0.99 -2.85; O 1.24 2.32 -2.07; O -2.88 -2.09 0.22"}, "cell 2": {"from_its_crystal_eV": 2.96, "film's_bonds_changed": {"broken": {"Al–O": 3, "Zr–O": 2}, "made": {"Al–O": 3, "Zr–O": 1}}, "neighbours_Å": "O 2.04, O 2.13, O 2.16, O 2.48, Zr 2.59", "guest's_Bader_charge_e": 0.27, "cell's_moment_μB": 1.0, "guest's_Hirshfeld_moment_μB": 0.78, "highest_filled_level": {"over_the_film's_valence_edge_eV": 2.13, "share_on_the_guest": 0.56}, "lowest_empty_level": {"over_the_film's_valence_edge_eV": 3.78, "share_on_the_guest": 0.55}, "atoms_within_3.6_Å_of_the_guest_xyz": "O -0.67 -1.90 -0.36; O -0.12 1.13 1.80; O 1.19 1.67 -0.68; O 0.43 -0.09 -2.44; Zr 1.19 -1.87 -1.34; Al 0.46 2.54 0.94; Zr -0.52 1.95 -1.97; O -2.32 1.04 -1.41; Zr -1.26 -0.11 2.74; O 2.01 -2.36 0.52; O 0.35 -1.49 2.89; O -0.67 3.22 -0.26; Al -3.30 0.53 -0.08; O -2.97 0.43 1.58; Al 2.08 0.70 -2.74"}}}, "+1": {"mean_from_its_crystal_eV": {"r²SCAN": 2.05, "r²SCAN+rVV10": 1.94, "PBEsol": 1.96}, "mean_from_the_free_atom_eV": {"r²SCAN": -3.36, "r²SCAN+rVV10": -3.85, "PBEsol": -4.71, "HSE06": -2.96, "DD-PBE0": -2.96}, "r²SCAN_lowest_sites": {"cell 1": {"from_its_crystal_eV": 2.24, "charge_correction_in_that_eV": 0.07, "film's_bonds_changed": {"broken": {"Al–O": 1, "Zr–O": 1}, "made": {"Al–O": 1, "Zr–O": 1}}, "neighbours_Å": "O 2.04, O 2.04, O 2.04, O 2.13", "guest's_Bader_charge_e": 0.5, "cell's_moment_μB": 0, "highest_filled_level": {"over_the_film's_valence_edge_eV": 1.23, "share_on_the_guest": 0.77}, "lowest_empty_level": {"over_the_film's_valence_edge_eV": 3.79, "share_on_the_guest": 0.43}, "atoms_within_3.6_Å_of_the_guest_xyz": "O 0.15 -0.49 1.97; O -1.70 1.05 0.42; O 0.17 0.74 -1.90; O 1.66 -1.28 -0.34; Al 1.40 -1.66 1.39; Zr -1.88 1.04 -1.65; O 2.43 1.32 -0.56; Zr -1.56 -1.82 1.54; O 0.40 2.77 0.89; Zr 0.91 2.64 -1.23; Al 1.04 2.02 2.31; O 0.30 -2.97 1.41; O -0.65 -3.04 -1.30; O -1.19 2.97 -1.25; O 0.34 -1.59 -3.03; O -3.17 -1.40 0.18; Al 1.14 -2.78 -1.82"}, "cell 2": {"from_its_crystal_eV": 1.85, "charge_correction_in_that_eV": 0.09, "film's_bonds_changed": {"broken": {"Al–O": 1, "Zr–O": 1}}, "neighbours_Å": "O 2.02, O 2.03, O 2.03, O 2.08, O 2.67, Zr 2.71", "guest's_Bader_charge_e": 0.47, "cell's_moment_μB": 0, "highest_filled_level": {"over_the_film's_valence_edge_eV": 0.76, "share_on_the_guest": 0.66}, "lowest_empty_level": {"over_the_film's_valence_edge_eV": 3.97, "share_on_the_guest": 0.36}, "atoms_within_3.6_Å_of_the_guest_xyz": "O -1.68 0.13 1.11; O 1.07 -0.32 1.70; O 1.65 -0.60 -1.03; O -0.83 0.30 -1.89; O 0.29 -2.60 0.50; Zr 1.37 1.67 1.56; Al 0.79 -0.26 -2.54; Zr -1.75 -2.02 0.47; Al 1.84 -2.02 -0.04; Zr -1.04 2.33 -1.27; O 0.47 2.99 0.08; O -1.51 -2.25 -1.68; O -0.29 2.00 2.65; O -3.26 -0.77 -0.82; Al -2.38 -0.76 -2.41; Al -3.43 0.53 0.50; Al -1.88 0.99 2.81"}}}, "+2": {"mean_from_its_crystal_eV": {"r²SCAN": 2.45, "r²SCAN+rVV10": 2.33, "PBEsol": 2.63}, "mean_from_the_free_atom_eV": {"r²SCAN": -2.95, "r²SCAN+rVV10": -3.46, "PBEsol": -4.04, "HSE06": -2.71, "DD-PBE0": -2.74}, "r²SCAN_lowest_sites": {"cell 1": {"from_its_crystal_eV": 2.64, "charge_correction_in_that_eV": 0.34, "film's_bonds_changed": {"broken": {"Zr–O": 3}, "made": {"Al–O": 1, "Zr–O": 2}}, "neighbours_Å": "O 2.00, O 2.04, O 2.04, O 2.06, O 2.28, O 2.59", "guest's_Bader_charge_e": 0.92, "cell's_moment_μB": 1.0, "guest's_Hirshfeld_moment_μB": 0.73, "highest_filled_level": {"over_the_film's_valence_edge_eV": 0.64, "share_on_the_guest": 0.53}, "lowest_empty_level": {"over_the_film's_valence_edge_eV": 2.39, "share_on_the_guest": 0.63}, "atoms_within_3.6_Å_of_the_guest_xyz": "O 0.13 0.80 -1.83; O -1.48 1.40 0.14; O 1.56 -1.20 -0.56; O -0.12 -0.33 2.03; O 1.21 1.90 0.35; O -0.64 -1.65 -1.89; Zr 2.29 0.88 -1.21; Al -2.76 -0.06 -0.08; Zr -1.26 1.62 2.23; Zr -0.24 2.83 -1.22; Al -1.10 -0.13 -2.89; O -2.58 -0.13 1.80; Zr -1.52 -2.00 1.92; O -2.57 -1.90 0.08; Al 1.31 -1.01 2.78; O -2.82 0.01 -1.92; O 2.51 0.30 2.41; Zr 1.32 -2.13 -2.50"}, "cell 2": {"from_its_crystal_eV": 2.27, "charge_correction_in_that_eV": 0.3, "film's_bonds_changed": {"broken": {"Zr–O": 2}, "made": {"Al–O": 2, "Zr–O": 3}}, "neighbours_Å": "O 2.01, O 2.03, O 2.07, O 2.09, O 2.49", "guest's_Bader_charge_e": 0.99, "cell's_moment_μB": 1.0, "guest's_Hirshfeld_moment_μB": 0.81, "highest_filled_level": {"over_the_film's_valence_edge_eV": 0.65, "share_on_the_guest": 0.66}, "lowest_empty_level": {"over_the_film's_valence_edge_eV": 2.11, "share_on_the_guest": 0.71}, "atoms_within_3.6_Å_of_the_guest_xyz": "O 1.15 1.58 -0.45; O -1.41 -1.43 0.34; O 0.32 -0.07 -2.05; O -0.33 0.82 1.89; O -2.16 0.86 -0.91; Zr -0.62 2.09 -1.73; Al 0.27 2.42 1.35; O 1.78 -2.03 0.77; Al -2.80 -0.29 0.29; Al 1.98 0.75 -2.26; Zr 1.64 -2.33 -1.29; O -0.67 3.26 0.05; O -0.16 -2.46 -2.26; O 2.90 -0.72 -1.61; Zr -1.43 -0.24 3.23"}}}, "+3": {"mean_from_its_crystal_eV": {"r²SCAN": 2.9, "r²SCAN+rVV10": 2.77, "PBEsol": 2.88}, "mean_from_the_free_atom_eV": {"r²SCAN": -2.5, "r²SCAN+rVV10": -3.02, "PBEsol": -3.8, "HSE06": -2.42, "DD-PBE0": -2.46}, "r²SCAN_lowest_sites": {"cell 1": {"from_its_crystal_eV": 3.45, "charge_correction_in_that_eV": 0.85, "film's_bonds_changed": {"broken": {"Zr–O": 2}, "made": {"Al–O": 1, "Zr–O": 2}}, "neighbours_Å": "O 1.96, O 1.99, O 2.02, O 2.04, O 2.07, O 2.17", "guest's_Bader_charge_e": 1.25, "cell's_moment_μB": 0, "highest_filled_level": {"over_the_film's_valence_edge_eV": -0.24, "share_on_the_guest": 0.58}, "lowest_empty_level": {"over_the_film's_valence_edge_eV": 2.12, "share_on_the_guest": 0.51}, "atoms_within_3.6_Å_of_the_guest_xyz": "O 0.13 0.86 -1.75; O 1.58 -1.13 -0.44; O -1.51 1.32 0.25; O 1.08 1.65 0.51; O -0.13 -0.40 2.02; O -0.71 -1.48 -1.42; Zr 2.32 0.91 -1.14; Al -2.84 -0.10 0.09; Al -1.18 -0.12 -2.72; Zr -0.31 2.85 -1.05; Zr -1.29 1.59 2.37; O -2.61 -0.14 1.97; Zr -1.60 -2.02 2.12; Al 1.25 -1.02 2.93; O -2.72 -1.96 0.30; Zr 1.27 -2.13 -2.31; O -2.91 0.00 -1.75; O 2.46 0.28 2.60"}, "cell 2": {"from_its_crystal_eV": 2.36, "charge_correction_in_that_eV": 0.55, "film's_bonds_changed": {"broken": {"Al–O": 2, "Zr–O": 8}, "made": {"Al–O": 3, "Zr–O": 8}}, "neighbours_Å": "O 1.97, O 2.00, O 2.04, O 2.07, O 2.15, O 2.17", "guest's_Bader_charge_e": 1.37, "cell's_moment_μB": 0, "highest_filled_level": {"over_the_film's_valence_edge_eV": 0.21, "share_on_the_guest": 0.61}, "lowest_empty_level": {"over_the_film's_valence_edge_eV": 2.74, "share_on_the_guest": 0.55}, "atoms_within_3.6_Å_of_the_guest_xyz": "O 0.94 1.11 -1.33; O -1.35 1.42 0.41; O 1.13 0.29 1.68; O 1.67 -1.16 -0.38; O -0.78 -1.52 1.31; O -1.45 -0.05 -1.61; Zr 0.61 -2.77 0.44; Al -2.51 1.17 -0.89; Zr 2.74 0.19 -1.87; Zr 0.23 -1.10 3.18; Zr 3.15 -0.69 1.17; O 3.24 1.27 0.41; Zr -1.76 2.03 2.25; Al 1.17 2.72 -1.94; Al -1.27 -0.58 -3.25; Zr 1.94 2.18 2.08"}}}}, "run_times": ["the guest's starting places, by geometry alone, 2 runs: 20 to 22 s each on 4 vCPUs (Intel Xeon).", "relaxations with a learned potential, and not DFT, 20 runs (111 atoms): 6 to 27 s each on one shared H100.", "relaxations at each charge, in r²SCAN at the searches' cutoff, in our DFT code, 2 runs (111 atoms): 192 to 231 s each on one H100.", "relaxations at each charge, in r²SCAN at the searches' cutoff, in our DFT code, 11 runs (111 atoms): 606 to 2,051 s each on 4 vCPUs (AMD EPYC 9755, Intel Xeon).", "single points in r²SCAN, then r²SCAN+rVV10, then PBEsol, with the search for lower states, in our DFT code, 12 runs (110 to 111 atoms): 90 to 578 s each on 8 vCPUs (AMD EPYC, AMD EPYC 9755, Intel Xeon).", "single points in HSE06, then DD-PBE0, with the search for lower states, in our DFT code, 2 runs (110 atoms): 14 to 20 s each on one H200.", "relaxations of the film with the guest taken out, in r²SCAN at the searches' cutoff, in our DFT code, 3 runs (110 atoms): 191 to 508 s each on 4 vCPUs (AMD EPYC 9755).", "single points in r²SCAN, with the search for lower states, in our DFT code, 3 runs (110 atoms): 153 to 271 s each on 8 vCPUs (AMD EPYC 9755).", "single points in HSE06, then DD-PBE0, with the search for lower states, in our DFT code, 9 runs (111 atoms): 25 to 37 s each on one H100.", "single points in HSE06, then DD-PBE0, with the search for lower states, in our DFT code (111 atoms): 677 s on 16 vCPUs (AMD EPYC 9755).", "the free atom in r²SCAN, in our DFT code (1 atoms): 34 s on 8 vCPUs (AMD EPYC).", "the free atom in r²SCAN+rVV10, in our DFT code (1 atoms): 91 s on 8 vCPUs (Intel Xeon).", "the free atom in PBEsol, in our DFT code (1 atoms): 21 s on 8 vCPUs (AMD EPYC).", "the free atom in HSE06, in our DFT code (1 atoms): 59 s on 8 vCPUs (Intel Xeon).", "the free atom in DD-PBE0, in our DFT code (1 atoms): 40 s on 8 vCPUs (AMD EPYC).", "the guest's own crystal, relaxed in r²SCAN, in our DFT code (1 atoms): 12 s on 8 vCPUs (AMD EPYC).", "the guest's own crystal, relaxed in r²SCAN+rVV10, in our DFT code (1 atoms): 25 s on 8 vCPUs (Intel Xeon).", "the guest's own crystal, relaxed in PBEsol, in our DFT code (1 atoms): 13 s on 8 vCPUs (AMD EPYC)."]}